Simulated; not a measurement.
{"formula": "MnCr3(PO4)4", "space_group": "Pm", "property": "band gap", "method": {"name": "HSE06, without phonons or spin–orbit coupling", "program": "dft", "known_error": "In our tests on 44 magnetic insulators of 3d metals, HSE06 missed the measured gap, mostly an edge of absorption, by 0.7 eV on average, and was usually too wide."}, "notes": ["The least direct gap is taken within one spin.", "Excitations within a partly filled d shell can absorb light far below this gap.", "Coordinates of k are in the reciprocal axes of the conventional cell.", "The remaining notes are on the crystal's structure and ground state.", "r²SCAN+U can choose the wrong magnetic order, or give one to a crystal that really has none."], "caution": "The crystal's structure or ground state is in some doubt; see the notes after the results.", "structure": {"cell": {"a": 4.717, "b": 5.695, "c": 9.705, "beta": 90.87}, "sites": [["Mn", "1a", 0.0296, 0, 0.001], ["Cr", "1a", 0.4015, 0, 0.507], ["Cr", "1b", 0.5106, 0.5, 0.0499], ["Cr", "1b", 0.9031, 0.5, 0.5462], ["P", "1a", 0.5692, 0, 0.1873], ["P", "1a", 0.8477, 0, 0.688], ["P", "1b", 0.0714, 0.5, 0.8657], ["P", "1b", 0.3364, 0.5, 0.3647], ["O", "1a", 0.1628, 0, 0.6656], ["O", "1a", 0.2474, 0, 0.1614], ["O", "1a", 0.6226, 0, 0.3414], ["O", "1a", 0.7897, 0, 0.8416], ["O", "1b", 0.1325, 0.5, 0.7135], ["O", "1b", 0.2687, 0.5, 0.2126], ["O", "1b", 0.6528, 0.5, 0.3894], ["O", "1b", 0.7576, 0.5, 0.8917], ["O", "2c", 0.2305, 0.2935, 0.9417], ["O", "2c", 0.1855, 0.2912, 0.4426], ["O", "2c", 0.7136, 0.212, 0.1153], ["O", "2c", 0.6912, 0.2087, 0.612]], "relaxed_in": "r²SCAN+U (U = 1.7 eV on Mn and 1 eV on Cr)", "starting_structure": "a calculated one from the Materials Project"}, "values": {"band_gap_eV": 2.89, "gap_type": "between opposite spins", "valence_top_at": "Γ", "conduction_bottom_at": "zone-boundary point k = (0.5, 0, −0.5)", "least_direct_gap_eV": 2.93, "least_direct_gap_at": "zone-boundary point k = (0.5, 0, 0)", "sizes_of_the_largest_moments_within_atomic_spheres_μB": {"Mn": 3.27, "Cr": 2.42}}, "ground_state": {"method": "r²SCAN+U", "program": "dft", "energy_above_hull_meV_per_atom": 28, "band_gap_eV": 1.34, "magnetic_order": "ferrimagnetic", "kind_of_order_is_decided_in_this_method": false}, "notes_on_the_results": {"notes": ["The valence top is in the minority spin, and the conduction bottom in the other.", "The remaining notes are on the crystal's structure and ground state.", "The magnetic order is undecided, since the lowest states are too close to rank with confidence."]}, "run_times": {"this_property": ["HSE06 single point with band energies (24 atoms, 30 k-points, bands at 7 k-points, spin-polarised): 61 s on 16 vCPUs (AMD EPYC)."]}}